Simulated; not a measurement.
{"material": "amorphous Hf₅₄Si₃₃Al₁₃ oxide", "family": "amorphous high-κ oxides", "design": {"base": "Hf", "second": "Si", "second_percent": 33, "third": "Al", "third_percent": 13, "fourth": null, "fourth_percent": 0, "nitrogen": 0}, "nominal_atomic_percent": {"Al": 4.43, "Hf": 18.4, "O": 65.93, "Si": 11.24}, "method": "One cell of this glass, which learned potentials quenched from the melt and DFT then relaxed. One cell's values scatter about the glass's. Springs kept the hot anions from pairing. So fast a quench leaves more disorder than a real glass has, and the composition may really crystallise or unmix. VASP then calculated the cells in r²SCAN+rVV10 at one k-point, without spin. A cell counts as relaxed if no force is over 0.15 eV/Å. A learned potential proposes how the ions follow a strain or a field, and directions in which it slides are pinned. That can leave one cell's modulus a fifth too high. The moduli are Voigt's averages, an upper bound. Neighbours are counted within 1.32 times the cation's usual distance to its three nearest anions, and their means are over the cations. The mean bond length averages each kind of bond's median. The formation energy is from the elements' crystals and molecules, whose runs had their own cutoff and k-meshes, with no correction. The electrons' responses are plain r²SCAN's. The spectrum is of independent electrons on a finer mesh, with the empty bands raised by HSE06's shift. Tauc's line is fitted where α is 30,000 to 200,000 per cm, and no gap is given where it ends well below the cells' lowest transitions. The index is at 633 nm, from ε∞ in a finite field, with that spectrum's dispersion.", "check_against_measurements": {"summary": "Against measurements on dense films and bulk glasses of oxides and oxynitrides, this method's mean error, and its root-mean-square error in a change, were: density 1% low and 5% (45 cases); Young's modulus 18% low and 21% (29 cases); index 1% high and 3% (34 cases); dielectric constant κ 3% low and 37% (76 cases); Tauc gap 13% low and 23% (31 cases, and 1 with no value). Over amorphous materials of all sorts, they were 1% high and 2% for 50 bond lengths, and 1% high and 13% for 53 coordination numbers. No formation energy or thermal conductivity was compared.", "properties": {"density": {"bar": "met", "least_change_taken_as_resolved": "12%"}, "Young's modulus": {"bar": "missed, with an error in a change of 21% (23% among films), against a bar of 11% and 64% for predicting no change", "least_change_taken_as_resolved": "26%"}, "refractive index": {"bar": "missed, with an error in a change of 4.1% among films, against a bar of 3.5% and 19% for predicting no change", "least_change_taken_as_resolved": "7%"}, "dielectric constant κ": {"bar": "missed, with an error in a change of 37% (45% among films), against a bar of 15% and 90% for predicting no change", "least_change_taken_as_resolved": "57%"}, "Tauc gap": {"bar": "missed, with an error in a change of 23%, against a bar of 9% and 39% for predicting no change", "least_change_taken_as_resolved": "26%"}, "mean bond length": {"bar": "missed, with an error in a change of 2.7% among films, against a bar of 2% and 22% for predicting no change", "least_change_taken_as_resolved": "4%"}, "mean coordination number": {"bar": "missed, with an error in a change of 13% (15% among films), against a bar of 10% and 69% for predicting no change", "least_change_taken_as_resolved": "17%"}}}, "atoms_in_the_cell": {"Al": 4, "Hf": 18, "O": 64, "Si": 11}, "density_g_per_cm3": 6.011, "youngs_modulus_gpa": 96.856, "mean_coordination": 5.121, "mean_bond_length_angstrom": 1.93, "formation_energy_ev_per_atom": -3.362, "static_dielectric_constant": 11.209, "refractive_index": 1.812, "tauc_gap_ev": 5.908, "bulk_modulus_gpa": 82.627, "shear_modulus_gpa": 37.12, "electronic_dielectric_constant": 3.212, "hse06_gap_between_levels_at_gamma_ev": 5.199, "failures": [], "structure_from_the_learned_potential": {"cubic_cell_side_angstrom": 10.903, "positions_angstrom": {"Al": [[6.748, 9.206, 7.542], [7.536, 7.668, 3.438], [10.74, 4.719, 7.8], [7.016, 10.503, 4.738]], "Hf": [[6.024, 6.723, 0.144], [3.281, 2.392, 10.504], [8.494, 0.598, 10.114], [9.633, 10.473, 7.187], [5.309, 4.392, 8.215], [3.709, 7.14, 7.825], [8.616, 4.363, 9.992], [4.996, 3.948, 2.335], [10.758, 4.163, 4.34], [4.903, 1.768, 5.544], [7.819, 2.428, 3.915], [10.798, 7.67, 3.904], [3.312, 6.895, 2.753], [9.444, 10.27, 2.282], [9.114, 8.277, 9.89], [1.715, 1.81, 7.044], [0.653, 0.665, 10.459], [7.776, 2.818, 7.13]], "O": [[8.998, 8.582, 3.388], [8.408, 1.116, 8.006], [2.034, 1.413, 9.147], [9.136, 4.065, 7.975], [5.307, 10.119, 7.845], [6.844, 4.789, 0.424], [2.12, 6.709, 8.972], [3.854, 5.04, 3.923], [9.968, 0.694, 0.824], [10.579, 5.511, 9.404], [5.642, 8.498, 0.96], [7.241, 4.09, 2.796], [2.469, 7.612, 1.096], [5.934, 7.631, 7.105], [0.062, 0.007, 3.474], [9.823, 2.388, 3.462], [4.128, 8.584, 3.152], [3.784, 3.673, 9.196], [5.219, 2.446, 0.991], [8.661, 3.508, 5.392], [7.85, 6.783, 10.045], [9.477, 0.713, 5.507], [0.28, 7.638, 10.657], [1.546, 9.984, 0.233], [3.342, 3.092, 5.782], [6.921, 3.68, 9.011], [3.411, 0.63, 6.582], [6.921, 6.743, 4.73], [7.889, 9.507, 8.848], [10.223, 10.667, 9.301], [8.399, 7.016, 6.914], [8.761, 9.42, 0.514], [10.182, 8.392, 8.121], [1.481, 5.216, 0.279], [7.926, 0.418, 3.296], [4.808, 5.878, 1.615], [1.275, 2.534, 0.4], [0.978, 3.485, 7.669], [3.364, 8.779, 6.754], [1.786, 7.157, 3.889], [7.478, 6.662, 1.99], [6.557, 9.165, 3.417], [3.134, 3.65, 1.453], [6.975, 1.41, 5.476], [9.928, 5.923, 3.923], [6.569, 5.086, 6.743], [9.292, 4.839, 1.023], [9.004, 2.508, 10.275], [7.732, 9.716, 6.162], [3.712, 5.549, 6.645], [5.645, 2.69, 7.122], [0.202, 8.713, 2.1], [4.151, 0.628, 10.603], [1.513, 4.804, 5.181], [0.558, 0.261, 7.072], [10.38, 8.487, 5.693], [5.066, 10.873, 2.091], [5.443, 2.63, 3.813], [5.174, 10.54, 5.267], [0.771, 2.186, 5.126], [4.989, 6.33, 9.271], [6.803, 0.514, 0.159], [0.795, 4.143, 2.622], [10.821, 6.078, 6.734]], "Si": [[1.201, 8.549, 0.852], [3.08, 4.643, 5.344], [5.319, 9.297, 2.346], [4.256, 10.127, 6.633], [5.365, 0.826, 0.734], [7.882, 5.11, 1.691], [10.568, 1.216, 4.437], [9.97, 7.416, 6.843], [6.956, 6.578, 6.307], [0.988, 6.244, 10.044], [1.519, 3.918, 1.254]]}}, "structure_relaxed_by_dft": {"cubic_cell_side_angstrom": 10.874, "positions_angstrom": {"Al": [[6.724, 9.161, 7.522], [7.527, 7.656, 3.43], [10.721, 4.712, 7.775], [7.01, 10.475, 4.719]], "Hf": [[5.988, 6.702, 0.145], [3.272, 2.372, 10.493], [8.464, 0.615, 10.065], [9.602, 10.438, 7.157], [5.266, 4.384, 8.175], [3.705, 7.135, 7.794], [8.586, 4.383, 9.952], [5.014, 3.941, 2.311], [10.714, 4.164, 4.345], [4.894, 1.76, 5.523], [7.805, 2.416, 3.9], [10.773, 7.673, 3.904], [3.301, 6.859, 2.771], [9.427, 10.247, 2.266], [9.088, 8.229, 9.867], [1.725, 1.813, 7.032], [0.646, 0.659, 10.422], [7.744, 2.837, 7.104]], "O": [[8.974, 8.589, 3.408], [8.365, 1.119, 7.976], [2.024, 1.413, 9.12], [9.127, 4.044, 7.951], [5.266, 10.049, 7.828], [6.804, 4.769, 0.459], [2.113, 6.695, 8.938], [3.855, 5.024, 3.924], [9.929, 0.698, 0.807], [10.532, 5.53, 9.362], [5.607, 8.483, 0.953], [7.252, 4.093, 2.808], [2.465, 7.574, 1.107], [5.904, 7.581, 7.076], [0.082, 0.013, 3.457], [9.805, 2.387, 3.436], [4.116, 8.549, 3.176], [3.77, 3.647, 9.179], [5.202, 2.423, 0.981], [8.665, 3.503, 5.37], [7.821, 6.728, 10.007], [9.437, 0.718, 5.477], [0.282, 7.62, 10.638], [1.551, 9.957, 0.236], [3.333, 3.075, 5.772], [6.895, 3.721, 8.983], [3.398, 0.624, 6.555], [6.893, 6.718, 4.704], [7.864, 9.466, 8.826], [10.184, 10.638, 9.263], [8.366, 7.002, 6.897], [8.76, 9.362, 0.526], [10.165, 8.361, 8.113], [1.47, 5.182, 0.259], [7.904, 0.418, 3.272], [4.785, 5.871, 1.615], [1.275, 2.501, 0.433], [1.016, 3.506, 7.671], [3.336, 8.739, 6.686], [1.781, 7.14, 3.913], [7.455, 6.665, 1.98], [6.543, 9.145, 3.407], [3.139, 3.651, 1.448], [6.958, 1.41, 5.456], [9.887, 5.931, 3.895], [6.577, 5.025, 6.697], [9.279, 4.861, 1.004], [8.967, 2.519, 10.243], [7.709, 9.683, 6.148], [3.723, 5.523, 6.636], [5.619, 2.664, 7.118], [0.202, 8.689, 2.104], [4.14, 0.596, 10.557], [1.506, 4.799, 5.178], [0.55, 0.275, 7.038], [10.343, 8.497, 5.694], [5.031, 10.846, 2.102], [5.444, 2.634, 3.797], [5.172, 10.505, 5.25], [0.758, 2.206, 5.13], [4.971, 6.309, 9.239], [6.793, 0.482, 0.181], [0.802, 4.152, 2.627], [10.776, 6.056, 6.688]], "Si": [[1.205, 8.523, 0.858], [3.072, 4.629, 5.338], [5.293, 9.268, 2.351], [4.231, 10.086, 6.594], [5.346, 0.8, 0.73], [7.876, 5.114, 1.698], [10.548, 1.222, 4.422], [9.939, 7.403, 6.827], [6.936, 6.532, 6.28], [0.987, 6.232, 10.012], [1.518, 3.903, 1.26]]}}, "run_times": ["melt and quench on the learned potential PET-MAD-S 1.6 (with VASP's single points, to correct its pressure), 6 runs (97 to 102 atoms): 6,231 to 6,457 s each on 4 vCPUs (AMD EPYC).", "r²SCAN+rVV10 relaxation in VASP, 6 runs (97 to 102 atoms): 443 to 761 s each on 16 vCPUs (AMD EPYC).", "r²SCAN response to a field in VASP, 4 runs (97 to 102 atoms): 689 to 2,047 s each on 16 vCPUs (AMD EPYC, Intel Xeon).", "r²SCAN+rVV10 force constants in VASP, 4 runs (97 to 102 atoms): 595 to 648 s each on 16 vCPUs (AMD EPYC, Intel Xeon).", "r²SCAN+rVV10 elastic constants in VASP, 6 runs (97 to 102 atoms): 704 to 1,440 s each on 16 vCPUs (AMD EPYC, Intel Xeon).", "HSE06 levels in VASP, 4 runs (97 to 102 atoms): 222 to 338 s each on 16 vCPUs (AMD EPYC, Intel Xeon).", "r²SCAN optical spectrum in VASP, 4 runs (97 to 102 atoms): 472 to 716 s each on 16 vCPUs (AMD EPYC, Intel Xeon).", "r²SCAN response to a field in VASP (again, by damped steps, as the Born charges had missed their sum rule) (97 atoms): 1,391 s on 16 vCPUs (Intel Xeon)."]}